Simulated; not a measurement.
{"formula": "NaBaGaS3", "space_group": "Pnma", "property": "electric field gradients and quadrupole couplings", "method": {"name": "r²SCAN", "program": "dft", "known_error": "In our tests on 74 crystals, 83 quadrupole couplings of various elements lay typically 10% from the measured ones, and within 25% four times in five, though small ones can be far off."}, "notes": ["The gradients are for atoms at rest. Vzz is the tensor's principal value of largest size. A coupling is the size of eQVzz/h, for the isotope's tabulated quadrupole moment Q (Stone, IAEA, INDC(NDS)-0833, 2021). A site's number counts its element's sites in the structure's order.", "The remaining notes are on the crystal's structure and ground state.", "The gap in r²SCAN is typically 20 to 30% too narrow, by our tests."], "caution": "Some of these results are doubtful; see the notes after them.", "values": {"sites": {"Na1": {"Vzz_1e21_V_per_m2": 0.67, "asymmetry": 0.84, "isotope": "23Na", "quadrupole_coupling_size_MHz": 1.67, "highest_NQR_line_MHz": 0.931}, "Na2": {"Vzz_1e21_V_per_m2": -0.98, "asymmetry": 0.78, "isotope": "23Na", "quadrupole_coupling_size_MHz": 2.48, "highest_NQR_line_MHz": 1.36}, "Ba": {"Vzz_1e21_V_per_m2": -6.33, "asymmetry": 0.8, "isotope": "137Ba", "quadrupole_coupling_size_MHz": 36.1, "highest_NQR_line_MHz": 19.9}, "Ga1": {"Vzz_1e21_V_per_m2": 4.03, "asymmetry": 0.6, "Vzz_axis": "along b", "isotope": "69Ga", "quadrupole_coupling_size_MHz": 16.6, "highest_NQR_line_MHz": 8.81}, "Ga2": {"Vzz_1e21_V_per_m2": -7.89, "asymmetry": 0.74, "Vzz_axis": "at 30° to its shortest bond (to S)", "isotope": "69Ga", "quadrupole_coupling_size_MHz": 32.6, "highest_NQR_line_MHz": 17.7}, "S1": {"Vzz_1e21_V_per_m2": 10.1, "asymmetry": 0.07, "isotope": "33S", "quadrupole_coupling_size_MHz": 17.0, "highest_NQR_line_MHz": 8.48}, "S2": {"Vzz_1e21_V_per_m2": 8.42, "asymmetry": 0.26, "isotope": "33S", "quadrupole_coupling_size_MHz": 14.1, "highest_NQR_line_MHz": 7.15}, "S3": {"Vzz_1e21_V_per_m2": 8.93, "asymmetry": 0.18, "isotope": "33S", "quadrupole_coupling_size_MHz": 15.0, "highest_NQR_line_MHz": 7.54}, "S4": {"Vzz_1e21_V_per_m2": 10.6, "asymmetry": 0.03, "isotope": "33S", "quadrupole_coupling_size_MHz": 17.8, "highest_NQR_line_MHz": 8.88}, "S5": {"Vzz_1e21_V_per_m2": -8.14, "asymmetry": 0.45, "isotope": "33S", "quadrupole_coupling_size_MHz": 13.7, "highest_NQR_line_MHz": 7.05}}}, "structure": {"cell": {"a": 19.627, "b": 8.877, "c": 6.944}, "sites": [["Na", "4a", 0, 0, 0], ["Na", "4c", 0.1124, 0.25, 0.2179], ["Ba", "8d", 0.1679, 0.5094, 0.704], ["Ga", "4c", 0.3129, 0.25, 0.7257], ["Ga", "4c", 0.4616, 0.25, 0.8839], ["S", "4c", 0.0593, 0.25, 0.7821], ["S", "4c", 0.2388, 0.25, 0.9741], ["S", "4c", 0.2502, 0.25, 0.4584], ["S", "4c", 0.4574, 0.25, 0.2068], ["S", "8d", 0.1101, 0.5569, 0.2603]], "relaxed_in": "r²SCAN", "starting_structure": "a measured one from the Crystallography Open Database"}, "ground_state": {"method": "r²SCAN", "program": "dft", "energy_above_hull_meV_per_atom": 0, "magnetic_order": "none"}, "notes_on_the_results": {"notes": ["By Löwdin's projections, Ga1's p orbital along the axis of Vzz holds 0.58 electrons, and the two across it 0.59 each on average; Ga2's p orbital along the axis of Vzz holds 0.62 electrons, and the two across it 0.54 each on average. These counts move charge from anions to cations, so they compare only between sites with like neighbours, and to about 0.03 electron. In our tests an imbalance of under 0.2 electron followed the gradient poorly.", "Where the asymmetry is near 1, Vzz's sign and axis say little."]}, "run_times": {"this_property": ["r²SCAN single point with electric field gradients (48 atoms, 40 k-points): 37 s on 16 vCPUs (AMD EPYC).", "r²SCAN single point (48 atoms, 40 k-points): 57 s on 16 vCPUs (AMD EPYC).", "Together these used 25 vCPU-minutes."]}}